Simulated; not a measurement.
{"material": "amorphous Sc₀.₆B₀.₄O₁.₅ on GaN", "family": "amorphous insulators on GaN and silicon carbide", "design": {"channel": "GaN", "host": "Sc", "guest": "B", "share": 0.4, "nitrogen": 0}, "what": "one periodic stack of amorphous Sc₀.₆B₀.₄O₁.₅ and GaN(0001), with two interfaces", "formula": "Ga120Sc30B20H18N120O84", "method": "Quenched from the melt with the learned potential PET-MAD, and partly relaxed in r²SCAN with the channel's inner planes held. The barriers use this stack's line-up, HSE06 edges for the channel, and dielectric-dependent PBE0 edges for the vibrating glass. The channel is two mirrored halves, whose backs are capped with hydrogen and face each other across a gap.", "check_against_measurements": {"summary": "Barriers for holes were compared with 18 photoemission values from three groups, mostly of simple oxides on GaN. A change of insulator within one group's values was 0.63 eV off, against 1.03 eV for predicting no change, but among the metal oxides alone it was hardly better than predicting no change. Barriers for electrons failed the same check (1.6 eV off, no better than no change), and oxynitrides, the interface's own dipole and the other properties are unchecked.", "properties": {"barrier for holes": {"bar": "missed, with an error in a change of 0.63 eV, where 0.5 was allowed and predicting no change gives 1.03", "least_change_taken_as_resolved": "0.65 eV"}}, "failed": {"barrier for electrons": "an error in a change of 1.63 eV, against a bar of 0.50 and 1.60 for predicting no change"}}, "known_limit": "Against 12 measured cases on GaN and SiC, ten of this method's conduction edges were within about 0.8 eV, as often high as low. MgO's was about 3 eV too low, and that of an oxide of Al and Ti 1.5 eV too high. So a change in the barrier for electrons between insulators was no better than predicting none.", "caveats": ["By our own rule, a cell is partly crystallised if its cations' strongest Bragg peak is over half a perfect crystal's. Glassy ones have 0.15 to 0.4 of it, and some lie between.", "The hybrid's gaps of these glasses can miss those of real films by about 2 eV either way. Silica's is 9.9 eV against a measured 8.9 (Afanas'ev and Stesmans, 2000), and MgO's barriers on GaN are 2.3 eV for holes and 0.1 for electrons, against a measured 1.2 and 2.8 (Supardan and colleagues, 2019)."], "quench_ps": 13.8, "partly_crystallised": false, "strongest_bragg_peak_of_the_cations": 0.213, "barriers_ev": {"electrons": 3.088, "holes": 0.763}, "r2scan_gap_at_one_k_point_ev": 1.74, "largest_force_left_ev_angstrom": 0.121, "structure_from_learned_potential": {"lattice_angstrom": [[9.567, 5.524, 0.0], [-9.567, 5.524, 0.0], [0.0, 0.0, 47.748]], "sites_fractional": [["Ga", 1.0, 0.4977, 0.5895], ["Ga", 0.1676, 0.8318, 0.5893], ["Ga", 0.0003, 0.0005, 0.587], ["Ga", 0.1619, 0.3299, 0.5894], ["Ga", 0.3254, 0.6593, 0.5853], ["Ga", 0.338, 0.1723, 0.589], ["Ga", 0.4987, 0.5043, 0.5849], ["Ga", 0.6704, 0.8353, 0.5844], ["Ga", 0.5017, 0.9952, 0.5897], ["Ga", 0.6605, 0.3281, 0.5869], ["Ga", 0.8333, 0.6683, 0.5882], ["Ga", 0.8292, 0.1677, 0.5889], ["N", 0.1614, 0.6654, 0.5737], ["N", 0.3357, 0.0012, 0.5766], ["N", 0.1677, 0.1651, 0.5753], ["N", 0.3256, 0.4931, 0.5733], ["N", 0.4986, 0.8281, 0.574], ["N", 0.4994, 0.3373, 0.5735], ["N", 0.6708, 0.6685, 0.5727], ["N", 0.8361, 0.0051, 0.5738], ["N", 0.6627, 0.1626, 0.5738], ["N", 0.8314, 0.4992, 0.5766], ["N", 0.0015, 0.8332, 0.5746], ["N", 0.9974, 0.3317, 0.5746], ["Ga", 0.1651, 0.6664, 0.5332], ["Ga", 0.3339, 0.0002, 0.5345], ["Ga", 0.1673, 0.167, 0.5338], ["Ga", 0.3314, 0.4984, 0.5328], ["Ga", 0.4997, 0.8332, 0.533], ["Ga", 0.4997, 0.3334, 0.5329], ["Ga", 0.6678, 0.6668, 0.5324], ["Ga", 0.8345, 0.002, 0.533], ["Ga", 0.6663, 0.1655, 0.5334], ["Ga", 0.8336, 0.5, 0.5341], ["Ga", 0.0006, 0.8332, 0.5336], ["Ga", 0.9998, 0.3332, 0.5339], ["N", 0.0, 0.5, 0.5198], ["N", 0.1667, 0.8333, 0.5198], ["N", 0.0, 0.0, 0.5198], ["N", 0.1667, 0.3333, 0.5198], ["N", 0.3333, 0.6667, 0.5198], ["N", 0.3333, 0.1667, 0.5198], ["N", 0.5, 0.5, 0.5198], ["N", 0.6667, 0.8333, 0.5198], ["N", 0.5, 0.0, 0.5198], ["N", 0.6667, 0.3333, 0.5198], ["N", 0.8333, 0.6667, 0.5198], ["N", 0.8333, 0.1667, 0.5198], ["Ga", 0.0, 0.5, 0.4788], ["Ga", 0.1667, 0.8333, 0.4788], ["Ga", 0.0, 0.0, 0.4788], ["Ga", 0.1667, 0.3333, 0.4788], ["Ga", 0.3333, 0.6667, 0.4788], ["Ga", 0.3333, 0.1667, 0.4788], ["Ga", 0.5, 0.5, 0.4788], ["Ga", 0.6667, 0.8333, 0.4788], ["Ga", 0.5, 0.0, 0.4788], ["Ga", 0.6667, 0.3333, 0.4788], ["Ga", 0.8333, 0.6667, 0.4788], ["Ga", 0.8333, 0.1667, 0.4788], ["N", 0.1667, 0.6667, 0.4654], ["N", 0.3333, 1.0, 0.4654], ["N", 0.1667, 0.1667, 0.4654], ["N", 0.3333, 0.5, 0.4654], ["N", 0.5, 0.8333, 0.4654], ["N", 0.5, 0.3333, 0.4654], ["N", 0.6667, 0.6667, 0.4654], ["N", 0.8333, 1.0, 0.4654], ["N", 0.6667, 0.1667, 0.4654], ["N", 0.8333, 0.5, 0.4654], ["N", 0.0, 0.8333, 0.4654], ["N", 1.0, 0.3333, 0.4654], ["Ga", 0.1667, 0.6667, 0.4244], ["Ga", 0.3333, 1.0, 0.4244], ["Ga", 0.1667, 0.1667, 0.4244], ["Ga", 0.3333, 0.5, 0.4244], ["Ga", 0.5, 0.8333, 0.4244], ["Ga", 0.5, 0.3333, 0.4244], ["Ga", 0.6667, 0.6667, 0.4244], ["Ga", 0.8333, 1.0, 0.4244], ["Ga", 0.6667, 0.1667, 0.4244], ["Ga", 0.8333, 0.5, 0.4244], ["Ga", 0.0, 0.8333, 0.4244], ["Ga", 1.0, 0.3333, 0.4244], ["N", 0.0, 0.5, 0.411], ["N", 0.1667, 0.8333, 0.411], ["N", 0.0, 0.0, 0.411], ["N", 0.1667, 0.3333, 0.411], ["N", 0.3333, 0.6667, 0.411], ["N", 0.3333, 0.1667, 0.411], ["N", 0.5, 0.5, 0.411], ["N", 0.6667, 0.8333, 0.411], ["N", 0.5, 0.0, 0.411], ["N", 0.6667, 0.3333, 0.411], ["N", 0.8333, 0.6667, 0.411], ["N", 0.8333, 0.1667, 0.411], ["Ga", 0.0, 0.5, 0.37], ["Ga", 0.1667, 0.8333, 0.37], ["Ga", 0.0, 0.0, 0.37], ["Ga", 0.1667, 0.3333, 0.37], ["Ga", 0.3333, 0.6667, 0.37], ["Ga", 0.3333, 0.1667, 0.37], ["Ga", 0.5, 0.5, 0.37], ["Ga", 0.6667, 0.8333, 0.37], ["Ga", 0.5, 0.0, 0.37], ["Ga", 0.6667, 0.3333, 0.37], ["Ga", 0.8333, 0.6667, 0.37], ["Ga", 0.8333, 0.1667, 0.37], ["N", 0.1667, 0.6667, 0.3566], ["N", 0.3333, 1.0, 0.3566], ["N", 0.1667, 0.1667, 0.3566], ["N", 0.3333, 0.5, 0.3566], ["N", 0.5, 0.8333, 0.3566], ["N", 0.5, 0.3333, 0.3566], ["N", 0.6667, 0.6667, 0.3566], ["N", 0.8333, 1.0, 0.3566], ["N", 0.6667, 0.1667, 0.3566], ["N", 0.8333, 0.5, 0.3566], ["N", 0.0, 0.8333, 0.3566], ["N", 1.0, 0.3333, 0.3566], ["H", 0.3333, 1.0, 0.3353], ["H", 0.1667, 0.1667, 0.3353], ["H", 0.3333, 0.5, 0.3353], ["H", 0.5, 0.8333, 0.3353], ["H", 0.6667, 0.6667, 0.3353], ["H", 0.6667, 0.1667, 0.3353], ["H", 0.8333, 0.5, 0.3353], ["H", 0.0, 0.8333, 0.3353], ["H", 1.0, 0.3333, 0.3353], ["Ga", 0.9985, 0.4959, 0.0062], ["Ga", 0.1682, 0.833, 0.0077], ["Ga", 0.0009, 0.9953, 0.0015], ["Ga", 0.1696, 0.3276, 0.9975], ["Ga", 0.3365, 0.6589, 0.9997], ["Ga", 0.3358, 0.1615, 0.9998], ["Ga", 0.4966, 0.4994, 0.9988], ["Ga", 0.6677, 0.8331, 0.9978], ["Ga", 0.5035, 0.9984, 0.0016], ["Ga", 0.6673, 0.3312, 0.9984], ["Ga", 0.8369, 0.67, 0.9978], ["Ga", 0.8343, 0.1677, 0.0017], ["N", 0.1686, 0.6644, 0.0127], ["N", 0.3362, 0.996, 0.0153], ["N", 0.1694, 0.1612, 0.0133], ["N", 0.3291, 0.492, 0.0144], ["N", 0.4998, 0.8292, 0.0129], ["N", 0.501, 0.3331, 0.0121], ["N", 0.6686, 0.6662, 0.0117], ["N", 0.8338, 0.9982, 0.0135], ["N", 0.6674, 0.1663, 0.0146], ["N", 0.8341, 0.5024, 0.0127], ["N", 0.0011, 0.8304, 0.015], ["N", 0.0053, 0.3335, 0.014], ["Ga", 0.1685, 0.666, 0.0556], ["Ga", 0.3356, 0.0018, 0.0558], ["Ga", 0.1676, 0.1666, 0.054], ["Ga", 0.3327, 0.4979, 0.0543], ["Ga", 0.5007, 0.8328, 0.054], ["Ga", 0.5003, 0.334, 0.0534], ["Ga", 0.6664, 0.6667, 0.0532], ["Ga", 0.8324, 0.999, 0.0543], ["Ga", 0.667, 0.1673, 0.0547], ["Ga", 0.8313, 0.5004, 0.0544], ["Ga", 0.9982, 0.8329, 0.0557], ["Ga", 0.0015, 0.3317, 0.0551], ["N", 0.0, 0.5, 0.0678], ["N", 0.1667, 0.8333, 0.0678], ["N", 0.0, 0.0, 0.0678], ["N", 0.1667, 0.3333, 0.0678], ["N", 0.3333, 0.6667, 0.0678], ["N", 0.3333, 0.1667, 0.0678], ["N", 0.5, 0.5, 0.0678], ["N", 0.6667, 0.8333, 0.0678], ["N", 0.5, 0.0, 0.0678], ["N", 0.6667, 0.3333, 0.0678], ["N", 0.8333, 0.6667, 0.0678], ["N", 0.8333, 0.1667, 0.0678], ["Ga", 0.0, 0.5, 0.1088], ["Ga", 0.1667, 0.8333, 0.1088], ["Ga", 0.0, 0.0, 0.1088], ["Ga", 0.1667, 0.3333, 0.1088], ["Ga", 0.3333, 0.6667, 0.1088], ["Ga", 0.3333, 0.1667, 0.1088], ["Ga", 0.5, 0.5, 0.1088], ["Ga", 0.6667, 0.8333, 0.1088], ["Ga", 0.5, 0.0, 0.1088], ["Ga", 0.6667, 0.3333, 0.1088], ["Ga", 0.8333, 0.6667, 0.1088], ["Ga", 0.8333, 0.1667, 0.1088], ["N", 0.1667, 0.6667, 0.1222], ["N", 0.3333, 1.0, 0.1222], ["N", 0.1667, 0.1667, 0.1222], ["N", 0.3333, 0.5, 0.1222], ["N", 0.5, 0.8333, 0.1222], ["N", 0.5, 0.3333, 0.1222], ["N", 0.6667, 0.6667, 0.1222], ["N", 0.8333, 1.0, 0.1222], ["N", 0.6667, 0.1667, 0.1222], ["N", 0.8333, 0.5, 0.1222], ["N", 0.0, 0.8333, 0.1222], ["N", 1.0, 0.3333, 0.1222], ["Ga", 0.1667, 0.6667, 0.1632], ["Ga", 0.3333, 1.0, 0.1632], ["Ga", 0.1667, 0.1667, 0.1632], ["Ga", 0.3333, 0.5, 0.1632], ["Ga", 0.5, 0.8333, 0.1632], ["Ga", 0.5, 0.3333, 0.1632], ["Ga", 0.6667, 0.6667, 0.1632], ["Ga", 0.8333, 1.0, 0.1632], ["Ga", 0.6667, 0.1667, 0.1632], ["Ga", 0.8333, 0.5, 0.1632], ["Ga", 0.0, 0.8333, 0.1632], ["Ga", 1.0, 0.3333, 0.1632], ["N", 0.0, 0.5, 0.1766], ["N", 0.1667, 0.8333, 0.1766], ["N", 0.0, 0.0, 0.1766], ["N", 0.1667, 0.3333, 0.1766], ["N", 0.3333, 0.6667, 0.1766], ["N", 0.3333, 0.1667, 0.1766], ["N", 0.5, 0.5, 0.1766], ["N", 0.6667, 0.8333, 0.1766], ["N", 0.5, 0.0, 0.1766], ["N", 0.6667, 0.3333, 0.1766], ["N", 0.8333, 0.6667, 0.1766], ["N", 0.8333, 0.1667, 0.1766], ["Ga", 0.0, 0.5, 0.2176], ["Ga", 0.1667, 0.8333, 0.2176], ["Ga", 0.0, 0.0, 0.2176], ["Ga", 0.1667, 0.3333, 0.2176], ["Ga", 0.3333, 0.6667, 0.2176], ["Ga", 0.3333, 0.1667, 0.2176], ["Ga", 0.5, 0.5, 0.2176], ["Ga", 0.6667, 0.8333, 0.2176], ["Ga", 0.5, 0.0, 0.2176], ["Ga", 0.6667, 0.3333, 0.2176], ["Ga", 0.8333, 0.6667, 0.2176], ["Ga", 0.8333, 0.1667, 0.2176], ["N", 0.1667, 0.6667, 0.231], ["N", 0.3333, 1.0, 0.231], ["N", 0.1667, 0.1667, 0.231], ["N", 0.3333, 0.5, 0.231], ["N", 0.5, 0.8333, 0.231], ["N", 0.5, 0.3333, 0.231], ["N", 0.6667, 0.6667, 0.231], ["N", 0.8333, 1.0, 0.231], ["N", 0.6667, 0.1667, 0.231], ["N", 0.8333, 0.5, 0.231], ["N", 0.0, 0.8333, 0.231], ["N", 1.0, 0.3333, 0.231], ["H", 0.3333, 1.0, 0.2523], ["H", 0.1667, 0.1667, 0.2523], ["H", 0.3333, 0.5, 0.2523], ["H", 0.5, 0.8333, 0.2523], ["H", 0.6667, 0.6667, 0.2523], ["H", 0.6667, 0.1667, 0.2523], ["H", 0.8333, 0.5, 0.2523], ["H", 0.0, 0.8333, 0.2523], ["H", 1.0, 0.3333, 0.2523], ["O", 0.8255, 0.0298, 0.7087], ["O", 0.7978, 0.2118, 0.796], ["O", 0.2612, 0.8764, 0.8078], ["O", 0.2217, 0.0857, 0.7647], ["O", 0.3108, 0.3419, 0.683], ["O", 0.922, 0.3159, 0.731], ["Sc", 0.4974, 0.7692, 0.6404], ["O", 0.1478, 0.9521, 0.862], ["O", 0.057, 0.1645, 0.775], ["O", 0.0006, 0.1682, 0.6744], ["B", 0.7054, 0.8604, 0.7809], ["O", 0.7308, 0.4816, 0.703], ["O", 0.5299, 0.8914, 0.8147], ["O", 0.6062, 0.2773, 0.6234], ["B", 0.2506, 0.9424, 0.8759], ["Sc", 0.0951, 0.3158, 0.7454], ["Sc", 0.8445, 0.1157, 0.8855], ["O", 0.5896, 0.4927, 0.8435], ["Sc", 0.2441, 0.3167, 0.9057], ["O", 0.016, 0.4911, 0.6279], ["O", 0.5085, 0.0229, 0.963], ["O", 0.8712, 0.9731, 0.8627], ["B", 0.081, 0.7271, 0.7423], ["O", 0.1544, 0.8121, 0.628], ["O", 0.614, 0.7066, 0.8597], ["B", 0.45, 0.3927, 0.8527], ["O", 0.2929, 0.4697, 0.7365], ["B", 0.4335, 0.0799, 0.9511], ["O", 0.4611, 0.5094, 0.9619], ["O", 0.5031, 0.6114, 0.6672], ["O", 0.3847, 0.0104, 0.8622], ["O", 0.2407, 0.8696, 0.8991], ["B", 0.9273, 0.8353, 0.947], ["O", 0.4946, 0.2022, 0.6654], ["O", 0.0186, 0.6659, 0.6746], ["O", 0.3452, 0.1118, 0.9636], ["O", 0.8257, 0.1568, 0.8416], ["Sc", 0.4383, 0.175, 0.7586], ["O", 0.2442, 0.5754, 0.8126], ["O", 0.316, 0.6189, 0.9627], ["O", 0.0359, 0.2007, 0.9048], ["B", 0.3738, 0.5489, 0.9498], ["Sc", 0.4772, 0.5256, 0.757], ["O", 0.1371, 0.0075, 0.6753], ["O", 0.1031, 0.8378, 0.7269], ["Sc", 0.9703, 0.1334, 0.8145], ["O", 0.1284, 0.4881, 0.6803], ["O", 0.3154, 0.6627, 0.6236], ["B", 0.4974, 0.2777, 0.6404], ["Sc", 0.4536, 0.6335, 0.8881], ["B", 0.4852, 0.8553, 0.6933], ["O", 0.476, 0.1113, 0.9228], ["O", 0.4921, 0.154, 0.801], ["O", 0.4762, 0.3693, 0.7757], ["O", 0.0714, 0.4252, 0.7793], ["Sc", 0.4937, 0.338, 0.6937], ["Sc", 0.5891, 0.0442, 0.7809], ["O", 0.5589, 0.5219, 0.7205], ["O", 0.1331, 0.2981, 0.6275], ["O", 0.8038, 0.2826, 0.6795], ["O", 0.7816, 0.7226, 0.7127], ["Sc", 0.9729, 0.1275, 0.9435], ["Sc", 0.1796, 0.0346, 0.7173], ["B", 0.9648, 0.1105, 0.7003], ["B", 0.6517, 0.8806, 0.9336], ["B", 0.1393, 0.1075, 0.7824], ["B", 0.2659, 0.8628, 0.7784], ["O", 0.3848, 0.951, 0.764], ["O", 0.8128, 0.1843, 0.6269], ["B", 0.7857, 0.2306, 0.8238], ["O", 0.5431, 0.2916, 0.8899], ["O", 0.3851, 0.1778, 0.7194], ["O", 0.5037, 0.5711, 0.6204], ["O", 0.7017, 0.9572, 0.7626], ["O", 0.3182, 0.1957, 0.912], ["B", 0.7018, 0.5826, 0.7118], ["O", 0.7241, 0.3003, 0.8353], ["O", 0.572, 0.9966, 0.6883], ["O", 0.7807, 0.9079, 0.8054], ["O", 0.6208, 0.0033, 0.8739], ["O", 0.7787, 0.2493, 0.8998], ["B", 0.6797, 0.6287, 0.8544], ["Sc", 0.6046, 0.3675, 0.8081], ["Sc", 0.3248, 0.5263, 0.6939], ["O", 0.535, 0.8025, 0.9165], ["O", 0.6325, 0.1804, 0.7476], ["O", 0.8324, 0.7198, 0.6279], ["Sc", 0.0283, 0.8272, 0.6544], ["O", 0.5126, 0.7853, 0.7141], ["Sc", 0.4322, 0.8921, 0.8938], ["O", 0.812, 0.6744, 0.8607], ["O", 0.0666, 0.139, 0.7201], ["O", 0.6886, 0.3287, 0.9615], ["O", 0.094, 0.3323, 0.8226], ["Sc", 0.1883, 0.1941, 0.6556], ["O", 0.5244, 0.9652, 0.6272], ["O", 0.3687, 0.7283, 0.8686], ["O", 0.9872, 0.5871, 0.7365], ["O", 0.5425, 0.4251, 0.6519], ["O", 0.6397, 0.7257, 0.7697], ["O", 0.7697, 0.4615, 0.7863], ["Sc", 0.7359, 0.1586, 0.7143], ["Sc", 0.6306, 0.1979, 0.8705], ["Sc", 0.677, 0.9044, 0.8418], ["O", 0.851, 0.1881, 0.964], ["Sc", 0.167, 0.6494, 0.6512], ["O", 0.1286, 0.0753, 0.8108], ["B", 0.1381, 0.4452, 0.8054], ["O", 0.7086, 0.8489, 0.6246], ["O", 0.1437, 0.2773, 0.9609], ["Sc", 0.7019, 0.838, 0.7272], ["Sc", 0.9474, 0.8583, 0.8775], ["O", 0.3994, 0.2709, 0.8392], ["O", 0.8824, 0.7123, 0.9611], ["Sc", 0.6355, 0.1412, 0.6509], ["O", 0.9781, 0.9621, 0.9632], ["B", 0.5164, 0.5314, 0.6464], ["B", 0.442, 0.2066, 0.9073], ["Sc", 0.3365, 0.7622, 0.8271], ["Sc", 0.8849, 0.4092, 0.7663], ["O", 0.1519, 0.7483, 0.7676], ["B", 0.8297, 0.8442, 0.627], ["O", 0.3841, 0.4304, 0.8725], ["O", 0.9622, 0.9628, 0.627], ["Sc", 0.7082, 0.1971, 0.9389], ["O", 0.9298, 0.8527, 0.9191], ["O", 0.3392, 0.5124, 0.9216], ["O", 0.6579, 0.8376, 0.96], ["O", 0.3567, 0.2177, 0.6273], ["Sc", 0.3031, 0.0681, 0.8258], ["O", 0.7602, 0.0071, 0.9236], ["Sc", 0.9279, 0.494, 0.698], ["Sc", 0.9796, 0.3139, 0.6502], ["O", 0.3776, 0.7671, 0.6751]]}, "structure_after_r2scan": {"lattice_angstrom": [[9.567, 5.524, 0.0], [-9.567, 5.524, 0.0], [0.0, 0.0, 47.748]], "sites_fractional": [["Ga", 0.0003, 0.4986, 0.5894], ["Ga", 0.1659, 0.8323, 0.5894], ["Ga", 0.999, 0.001, 0.5869], ["Ga", 0.1605, 0.3299, 0.5895], ["Ga", 0.3251, 0.6606, 0.5855], ["Ga", 0.3373, 0.1736, 0.5892], ["Ga", 0.4977, 0.5048, 0.585], ["Ga", 0.6689, 0.8356, 0.5845], ["Ga", 0.5013, 0.9968, 0.5896], ["Ga", 0.6598, 0.329, 0.5871], ["Ga", 0.8323, 0.6688, 0.5882], ["Ga", 0.8286, 0.1693, 0.5891], ["N", 0.1614, 0.6668, 0.5737], ["N", 0.3347, 0.0021, 0.5766], ["N", 0.1668, 0.1654, 0.5753], ["N", 0.3245, 0.4939, 0.5734], ["N", 0.4982, 0.8293, 0.5739], ["N", 0.4987, 0.3382, 0.5734], ["N", 0.6699, 0.6692, 0.5727], ["N", 0.8349, 0.0058, 0.5739], ["N", 0.6623, 0.1642, 0.5737], ["N", 0.831, 0.4999, 0.5766], ["N", 0.0001, 0.8337, 0.5745], ["N", 0.9969, 0.3323, 0.5744], ["Ga", 0.1651, 0.6666, 0.5334], ["Ga", 0.3338, 0.0003, 0.5347], ["Ga", 0.1672, 0.1671, 0.534], ["Ga", 0.331, 0.4984, 0.533], ["Ga", 0.4996, 0.8333, 0.5331], ["Ga", 0.4997, 0.3335, 0.533], ["Ga", 0.6678, 0.6669, 0.5325], ["Ga", 0.8344, 0.0023, 0.5332], ["Ga", 0.6663, 0.1657, 0.5335], ["Ga", 0.8335, 0.5001, 0.5343], ["Ga", 0.0005, 0.8333, 0.5336], ["Ga", 0.9997, 0.3332, 0.534], ["N", 0.0, 0.5, 0.5198], ["N", 0.1667, 0.8333, 0.5198], ["N", 0.0, 0.0, 0.5198], ["N", 0.1667, 0.3333, 0.5198], ["N", 0.3333, 0.6667, 0.5198], ["N", 0.3333, 0.1667, 0.5198], ["N", 0.5, 0.5, 0.5198], ["N", 0.6667, 0.8333, 0.5198], ["N", 0.5, 0.0, 0.5198], ["N", 0.6667, 0.3333, 0.5198], ["N", 0.8333, 0.6667, 0.5198], ["N", 0.8333, 0.1667, 0.5198], ["Ga", 0.0, 0.5, 0.4788], ["Ga", 0.1667, 0.8333, 0.4788], ["Ga", 0.0, 0.0, 0.4788], ["Ga", 0.1667, 0.3333, 0.4788], ["Ga", 0.3333, 0.6667, 0.4788], ["Ga", 0.3333, 0.1667, 0.4788], ["Ga", 0.5, 0.5, 0.4788], ["Ga", 0.6667, 0.8333, 0.4788], ["Ga", 0.5, 0.0, 0.4788], ["Ga", 0.6667, 0.3333, 0.4788], ["Ga", 0.8333, 0.6667, 0.4788], ["Ga", 0.8333, 0.1667, 0.4788], ["N", 0.1667, 0.6667, 0.4654], ["N", 0.3333, 1.0, 0.4654], ["N", 0.1667, 0.1667, 0.4654], ["N", 0.3333, 0.5, 0.4654], ["N", 0.5, 0.8333, 0.4654], ["N", 0.5, 0.3333, 0.4654], ["N", 0.6667, 0.6667, 0.4654], ["N", 0.8333, 1.0, 0.4654], ["N", 0.6667, 0.1667, 0.4654], ["N", 0.8333, 0.5, 0.4654], ["N", 0.0, 0.8333, 0.4654], ["N", 1.0, 0.3333, 0.4654], ["Ga", 0.1667, 0.6667, 0.4244], ["Ga", 0.3333, 1.0, 0.4244], ["Ga", 0.1667, 0.1667, 0.4244], ["Ga", 0.3333, 0.5, 0.4244], ["Ga", 0.5, 0.8333, 0.4244], ["Ga", 0.5, 0.3333, 0.4244], ["Ga", 0.6667, 0.6667, 0.4244], ["Ga", 0.8333, 1.0, 0.4244], ["Ga", 0.6667, 0.1667, 0.4244], ["Ga", 0.8333, 0.5, 0.4244], ["Ga", 0.0, 0.8333, 0.4244], ["Ga", 1.0, 0.3333, 0.4244], ["N", 0.0, 0.5, 0.411], ["N", 0.1667, 0.8333, 0.411], ["N", 0.0, 0.0, 0.411], ["N", 0.1667, 0.3333, 0.411], ["N", 0.3333, 0.6667, 0.411], ["N", 0.3333, 0.1667, 0.411], ["N", 0.5, 0.5, 0.411], ["N", 0.6667, 0.8333, 0.411], ["N", 0.5, 0.0, 0.411], ["N", 0.6667, 0.3333, 0.411], ["N", 0.8333, 0.6667, 0.411], ["N", 0.8333, 0.1667, 0.411], ["Ga", 0.0, 0.5, 0.37], ["Ga", 0.1667, 0.8333, 0.37], ["Ga", 0.0, 0.0, 0.37], ["Ga", 0.1667, 0.3333, 0.37], ["Ga", 0.3333, 0.6667, 0.37], ["Ga", 0.3333, 0.1667, 0.37], ["Ga", 0.5, 0.5, 0.37], ["Ga", 0.6667, 0.8333, 0.37], ["Ga", 0.5, 0.0, 0.37], ["Ga", 0.6667, 0.3333, 0.37], ["Ga", 0.8333, 0.6667, 0.37], ["Ga", 0.8333, 0.1667, 0.37], ["N", 0.1667, 0.6667, 0.3566], ["N", 0.3333, 1.0, 0.3566], ["N", 0.1667, 0.1667, 0.3566], ["N", 0.3333, 0.5, 0.3566], ["N", 0.5, 0.8333, 0.3566], ["N", 0.5, 0.3333, 0.3566], ["N", 0.6667, 0.6667, 0.3566], ["N", 0.8333, 1.0, 0.3566], ["N", 0.6667, 0.1667, 0.3566], ["N", 0.8333, 0.5, 0.3566], ["N", 0.0, 0.8333, 0.3566], ["N", 1.0, 0.3333, 0.3566], ["H", 0.3333, 1.0, 0.3353], ["H", 0.1667, 0.1667, 0.3353], ["H", 0.3333, 0.5, 0.3353], ["H", 0.5, 0.8333, 0.3353], ["H", 0.6667, 0.6667, 0.3353], ["H", 0.6667, 0.1667, 0.3353], ["H", 0.8333, 0.5, 0.3353], ["H", 0.0, 0.8333, 0.3353], ["H", 1.0, 0.3333, 0.3353], ["Ga", 0.999, 0.4977, 0.0057], ["Ga", 0.1687, 0.835, 0.0073], ["Ga", 0.0014, 0.9975, 0.0011], ["Ga", 0.1699, 0.3297, 0.9964], ["Ga", 0.3369, 0.6617, 0.9997], ["Ga", 0.3367, 0.1644, 0.9995], ["Ga", 0.4971, 0.5024, 0.9982], ["Ga", 0.6682, 0.8358, 0.9973], ["Ga", 0.5041, 0.001, 0.0008], ["Ga", 0.6679, 0.3345, 0.9981], ["Ga", 0.8372, 0.6727, 0.9972], ["Ga", 0.8347, 0.1698, 0.001], ["N", 0.1691, 0.6664, 0.0129], ["N", 0.3369, 0.9984, 0.0149], ["N", 0.1699, 0.1638, 0.0128], ["N", 0.3292, 0.494, 0.0141], ["N", 0.501, 0.8323, 0.0127], ["N", 0.5014, 0.336, 0.012], ["N", 0.6692, 0.6689, 0.0115], ["N", 0.8345, 0.0007, 0.0132], ["N", 0.6681, 0.1687, 0.0142], ["N", 0.8352, 0.5054, 0.0125], ["N", 0.0016, 0.8324, 0.0147], ["N", 0.006, 0.3353, 0.0137], ["Ga", 0.1685, 0.6662, 0.0555], ["Ga", 0.3358, 0.0021, 0.0555], ["Ga", 0.1677, 0.1672, 0.0537], ["Ga", 0.3325, 0.4978, 0.054], ["Ga", 0.5011, 0.8334, 0.0538], ["Ga", 0.5003, 0.3346, 0.0533], ["Ga", 0.6664, 0.667, 0.053], ["Ga", 0.8324, 0.9993, 0.054], ["Ga", 0.6671, 0.1675, 0.0544], ["Ga", 0.8314, 0.5008, 0.0542], ["Ga", 0.998, 0.833, 0.0554], ["Ga", 0.0017, 0.3319, 0.0547], ["N", 0.0, 0.5, 0.0678], ["N", 0.1667, 0.8333, 0.0678], ["N", 0.0, 0.0, 0.0678], ["N", 0.1667, 0.3333, 0.0678], ["N", 0.3333, 0.6667, 0.0678], ["N", 0.3333, 0.1667, 0.0678], ["N", 0.5, 0.5, 0.0678], ["N", 0.6667, 0.8333, 0.0678], ["N", 0.5, 0.0, 0.0678], ["N", 0.6667, 0.3333, 0.0678], ["N", 0.8333, 0.6667, 0.0678], ["N", 0.8333, 0.1667, 0.0678], ["Ga", 0.0, 0.5, 0.1088], ["Ga", 0.1667, 0.8333, 0.1088], ["Ga", 0.0, 0.0, 0.1088], ["Ga", 0.1667, 0.3333, 0.1088], ["Ga", 0.3333, 0.6667, 0.1088], ["Ga", 0.3333, 0.1667, 0.1088], ["Ga", 0.5, 0.5, 0.1088], ["Ga", 0.6667, 0.8333, 0.1088], ["Ga", 0.5, 0.0, 0.1088], ["Ga", 0.6667, 0.3333, 0.1088], ["Ga", 0.8333, 0.6667, 0.1088], ["Ga", 0.8333, 0.1667, 0.1088], ["N", 0.1667, 0.6667, 0.1222], ["N", 0.3333, 1.0, 0.1222], ["N", 0.1667, 0.1667, 0.1222], ["N", 0.3333, 0.5, 0.1222], ["N", 0.5, 0.8333, 0.1222], ["N", 0.5, 0.3333, 0.1222], ["N", 0.6667, 0.6667, 0.1222], ["N", 0.8333, 1.0, 0.1222], ["N", 0.6667, 0.1667, 0.1222], ["N", 0.8333, 0.5, 0.1222], ["N", 0.0, 0.8333, 0.1222], ["N", 1.0, 0.3333, 0.1222], ["Ga", 0.1667, 0.6667, 0.1632], ["Ga", 0.3333, 1.0, 0.1632], ["Ga", 0.1667, 0.1667, 0.1632], ["Ga", 0.3333, 0.5, 0.1632], ["Ga", 0.5, 0.8333, 0.1632], ["Ga", 0.5, 0.3333, 0.1632], ["Ga", 0.6667, 0.6667, 0.1632], ["Ga", 0.8333, 1.0, 0.1632], ["Ga", 0.6667, 0.1667, 0.1632], ["Ga", 0.8333, 0.5, 0.1632], ["Ga", 0.0, 0.8333, 0.1632], ["Ga", 1.0, 0.3333, 0.1632], ["N", 0.0, 0.5, 0.1766], ["N", 0.1667, 0.8333, 0.1766], ["N", 0.0, 0.0, 0.1766], ["N", 0.1667, 0.3333, 0.1766], ["N", 0.3333, 0.6667, 0.1766], ["N", 0.3333, 0.1667, 0.1766], ["N", 0.5, 0.5, 0.1766], ["N", 0.6667, 0.8333, 0.1766], ["N", 0.5, 0.0, 0.1766], ["N", 0.6667, 0.3333, 0.1766], ["N", 0.8333, 0.6667, 0.1766], ["N", 0.8333, 0.1667, 0.1766], ["Ga", 0.0, 0.5, 0.2176], ["Ga", 0.1667, 0.8333, 0.2176], ["Ga", 0.0, 0.0, 0.2176], ["Ga", 0.1667, 0.3333, 0.2176], ["Ga", 0.3333, 0.6667, 0.2176], ["Ga", 0.3333, 0.1667, 0.2176], ["Ga", 0.5, 0.5, 0.2176], ["Ga", 0.6667, 0.8333, 0.2176], ["Ga", 0.5, 0.0, 0.2176], ["Ga", 0.6667, 0.3333, 0.2176], ["Ga", 0.8333, 0.6667, 0.2176], ["Ga", 0.8333, 0.1667, 0.2176], ["N", 0.1667, 0.6667, 0.231], ["N", 0.3333, 1.0, 0.231], ["N", 0.1667, 0.1667, 0.231], ["N", 0.3333, 0.5, 0.231], ["N", 0.5, 0.8333, 0.231], ["N", 0.5, 0.3333, 0.231], ["N", 0.6667, 0.6667, 0.231], ["N", 0.8333, 1.0, 0.231], ["N", 0.6667, 0.1667, 0.231], ["N", 0.8333, 0.5, 0.231], ["N", 0.0, 0.8333, 0.231], ["N", 1.0, 0.3333, 0.231], ["H", 0.3333, 1.0, 0.2523], ["H", 0.1667, 0.1667, 0.2523], ["H", 0.3333, 0.5, 0.2523], ["H", 0.5, 0.8333, 0.2523], ["H", 0.6667, 0.6667, 0.2523], ["H", 0.6667, 0.1667, 0.2523], ["H", 0.8333, 0.5, 0.2523], ["H", 0.0, 0.8333, 0.2523], ["H", 1.0, 0.3333, 0.2523], ["O", 0.8201, 0.0306, 0.7083], ["O", 0.7877, 0.2188, 0.7951], ["O", 0.2606, 0.8796, 0.81], ["O", 0.2138, 0.0847, 0.7639], ["O", 0.3088, 0.3471, 0.6828], ["O", 0.9152, 0.3161, 0.7326], ["Sc", 0.4965, 0.7759, 0.6411], ["O", 0.1553, 0.967, 0.8637], ["O", 0.0495, 0.1597, 0.7763], ["O", 0.9964, 0.1692, 0.6744], ["B", 0.7007, 0.8647, 0.7806], ["O", 0.7255, 0.4855, 0.7034], ["O", 0.5263, 0.8925, 0.8146], ["O", 0.6039, 0.2808, 0.6235], ["B", 0.2584, 0.961, 0.8783], ["Sc", 0.0877, 0.3118, 0.7465], ["Sc", 0.8464, 0.1275, 0.8843], ["O", 0.5941, 0.5052, 0.8442], ["Sc", 0.2453, 0.3257, 0.9073], ["O", 0.0187, 0.4935, 0.6274], ["O", 0.5104, 0.0285, 0.9623], ["O", 0.8823, 0.9901, 0.8604], ["B", 0.0763, 0.7313, 0.7435], ["O", 0.1478, 0.8124, 0.6278], ["O", 0.6195, 0.7193, 0.8604], ["B", 0.4556, 0.4037, 0.8538], ["O", 0.2857, 0.4656, 0.7367], ["B", 0.4385, 0.0897, 0.9508], ["O", 0.4628, 0.5173, 0.9615], ["O", 0.4971, 0.614, 0.6668], ["O", 0.3941, 0.0336, 0.8651], ["O", 0.2481, 0.8841, 0.9008], ["B", 0.9253, 0.8423, 0.9466], ["O", 0.4919, 0.2064, 0.6656], ["O", 0.0117, 0.6636, 0.6741], ["O", 0.3485, 0.1194, 0.9632], ["O", 0.8218, 0.1602, 0.8402], ["Sc", 0.4316, 0.1771, 0.7586], ["O", 0.2546, 0.572, 0.8119], ["O", 0.3186, 0.6287, 0.9625], ["O", 0.0372, 0.2076, 0.9044], ["B", 0.3759, 0.5584, 0.9497], ["Sc", 0.4703, 0.5277, 0.7574], ["O", 0.1328, 0.0099, 0.6756], ["O", 0.1018, 0.8378, 0.7264], ["Sc", 0.9732, 0.1306, 0.8168], ["O", 0.1261, 0.4901, 0.68], ["O", 0.3165, 0.6706, 0.6235], ["B", 0.4953, 0.2822, 0.6407], ["Sc", 0.4558, 0.6423, 0.8878], ["B", 0.4802, 0.858, 0.6932], ["O", 0.4838, 0.1266, 0.9228], ["O", 0.487, 0.1589, 0.801], ["O", 0.4727, 0.3724, 0.7754], ["O", 0.0712, 0.4255, 0.7805], ["Sc", 0.4908, 0.3425, 0.6941], ["Sc", 0.582, 0.0472, 0.7809], ["O", 0.554, 0.5293, 0.7204], ["O", 0.1285, 0.2966, 0.6273], ["O", 0.8018, 0.2861, 0.68], ["O", 0.7779, 0.7277, 0.7118], ["Sc", 0.9716, 0.13, 0.9425], ["Sc", 0.174, 0.0355, 0.7178], ["B", 0.9596, 0.1124, 0.7004], ["B", 0.6556, 0.8911, 0.9332], ["B", 0.1355, 0.1057, 0.7828], ["B", 0.2577, 0.8664, 0.7803], ["O", 0.3747, 0.9503, 0.7652], ["O", 0.8111, 0.1903, 0.6268], ["B", 0.7788, 0.2338, 0.823], ["O", 0.5505, 0.3116, 0.8911], ["O", 0.3785, 0.182, 0.7192], ["O", 0.4996, 0.5713, 0.6201], ["O", 0.6941, 0.9598, 0.7623], ["O", 0.3215, 0.2054, 0.9118], ["B", 0.6971, 0.5877, 0.712], ["O", 0.7178, 0.3026, 0.8354], ["O", 0.5693, 0.9983, 0.6879], ["O", 0.7776, 0.9125, 0.805], ["O", 0.6231, 0.0136, 0.8735], ["O", 0.781, 0.2587, 0.8992], ["B", 0.6849, 0.6412, 0.8547], ["Sc", 0.6019, 0.3742, 0.8082], ["Sc", 0.3213, 0.5284, 0.6947], ["O", 0.5393, 0.8116, 0.9164], ["O", 0.6167, 0.1737, 0.7469], ["O", 0.8302, 0.7203, 0.6274], ["Sc", 0.024, 0.8284, 0.6552], ["O", 0.5065, 0.7852, 0.7136], ["Sc", 0.437, 0.9024, 0.894], ["O", 0.8198, 0.6908, 0.8593], ["O", 0.0609, 0.1413, 0.7203], ["O", 0.6881, 0.3364, 0.9611], ["O", 0.0962, 0.3312, 0.8235], ["Sc", 0.1862, 0.1967, 0.6561], ["O", 0.5253, 0.9702, 0.6269], ["O", 0.372, 0.7393, 0.8684], ["O", 0.9874, 0.5903, 0.7374], ["O", 0.5398, 0.4287, 0.652], ["O", 0.6355, 0.7298, 0.7693], ["O", 0.7656, 0.4658, 0.786], ["Sc", 0.7311, 0.1603, 0.7151], ["Sc", 0.6266, 0.2079, 0.8709], ["Sc", 0.6759, 0.9131, 0.8411], ["O", 0.8537, 0.1955, 0.9635], ["Sc", 0.1655, 0.6526, 0.6514], ["O", 0.1337, 0.0772, 0.8112], ["B", 0.1414, 0.4428, 0.806], ["O", 0.7059, 0.8494, 0.6243], ["O", 0.1471, 0.2841, 0.9594], ["Sc", 0.6958, 0.8393, 0.7273], ["Sc", 0.9522, 0.872, 0.877], ["O", 0.4058, 0.2826, 0.8398], ["O", 0.879, 0.718, 0.9603], ["Sc", 0.6335, 0.1458, 0.6513], ["O", 0.9825, 0.9693, 0.9628], ["B", 0.5118, 0.534, 0.6464], ["B", 0.4489, 0.2235, 0.908], ["Sc", 0.3339, 0.7582, 0.8267], ["Sc", 0.8885, 0.4184, 0.7676], ["O", 0.1381, 0.7562, 0.77], ["B", 0.827, 0.8446, 0.6269], ["O", 0.3868, 0.4397, 0.8733], ["O", 0.9597, 0.9631, 0.6265], ["Sc", 0.7128, 0.2081, 0.9382], ["O", 0.9253, 0.8628, 0.9188], ["O", 0.3419, 0.5242, 0.9216], ["O", 0.6664, 0.8499, 0.9595], ["O", 0.355, 0.2217, 0.6272], ["Sc", 0.3083, 0.0772, 0.8273], ["O", 0.7618, 0.0179, 0.9227], ["Sc", 0.9229, 0.4972, 0.6987], ["Sc", 0.978, 0.3174, 0.6507], ["O", 0.3725, 0.7723, 0.6748]]}, "definitions": "The barrier for holes is the channel's valence edge less the insulator's, and that for electrons is the insulator's conduction edge less the channel's. By our own rule, the glass's valence edge passes over one filled level for every 20 anions, which in oxides usually puts it 0.2 to 0.7 eV under the highest, and with nitrogen can put it further. Its conduction edge passes over up to as many empty levels that are spread over fewer than ten atoms.", "run_times": ["r²SCAN and HSE06 on the channel's crystal (4 atoms): 11 s on 16 vCPUs (Intel Xeon).", "melt, quench and vibrations of the glass with PET-MAD, 6 runs (115 atoms): 1,455 to 3,035 s each on 4 vCPUs (AMD EPYC, Intel Xeon).", "r²SCAN relaxation of the glass in the DFT code, 6 runs (115 atoms): 181 to 1,124 s each on 16 vCPUs (AMD EPYC, Intel Xeon).", "levels of the glass in the DFT code, once with HSE06 and twice with dielectric-dependent PBE0, 6 runs (115 atoms): 339 to 747 s each on 16 vCPUs (AMD EPYC, Intel Xeon).", "melt and quench of the insulator on the channel with PET-MAD, 10 runs (302 atoms): 718 to 1,752 s each on 16 vCPUs (AMD EPYC, Intel Xeon).", "r²SCAN relaxation of the stack in the DFT code, 10 runs (392 atoms): 630 to 1,550 s each on 16 vCPUs (Intel Xeon)."]}